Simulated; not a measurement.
{"formula": "Cs3HfF7", "space_group": "Cm", "property": "electric field gradients and quadrupole couplings", "method": {"name": "r²SCAN", "program": "our DFT code", "known_error": "In our tests on 74 crystals, 83 quadrupole couplings of various elements lay typically 10% from the measured ones, and within 25% four times in five, though small ones can be far off."}, "notes": ["The gradients are for atoms at rest. Vzz is the tensor's principal value of largest size. A coupling is the size of eQVzz/h, for the isotope's tabulated quadrupole moment Q (Stone, IAEA, INDC(NDS)-0833, 2021). A site's number counts its element's sites in the structure's order.", "Spin–orbit coupling is left out, which can move the gradients at and beside Hf. In our tests it moved some heavy elements' by next to nothing, and Bi's in Bi₂Se₃ by over half.", "The remaining notes are on the crystal's structure and ground state.", "The gap of a halide in r²SCAN is typically 25 to 35% too narrow, by our tests."], "caution": "Some of these results are doubtful; see the notes after them.", "values": {"sites": {"Cs1": {"Vzz_1e21_V_per_m2": 3.35, "asymmetry": 0.93, "Vzz_axis": "towards a neighbouring F", "isotope": "133Cs", "quadrupole_coupling_size_MHz": 0.278, "highest_NQR_line_MHz": 0.054}, "Cs2": {"Vzz_1e21_V_per_m2": -14.6, "asymmetry": 0.44, "Vzz_axis": "at 23° to its shortest bond (to F)", "isotope": "133Cs", "quadrupole_coupling_size_MHz": 1.21, "highest_NQR_line_MHz": 0.255}, "Hf": {"Vzz_1e21_V_per_m2": 9.48, "asymmetry": 0.19, "isotope": "177Hf", "quadrupole_coupling_size_MHz": 772, "highest_NQR_line_MHz": 165}, "F1": {"Vzz_1e21_V_per_m2": 2.88, "asymmetry": 0.42}, "F2": {"Vzz_1e21_V_per_m2": 2.94, "asymmetry": 0.64}, "F3": {"Vzz_1e21_V_per_m2": -5.24, "asymmetry": 0.97}, "F4": {"Vzz_1e21_V_per_m2": -5.75, "asymmetry": 0.74}, "F5": {"Vzz_1e21_V_per_m2": -5.47, "asymmetry": 0.84}}}, "structure": {"cell": {"a": 9.888, "b": 9.956, "c": 6.761, "beta": 135.44}, "sites": [["Cs", "2a", 0, 0, 0], ["Cs", "4b", -0.0336, 0.2508, 0.4469], ["Hf", "2a", 0.4817, 0, -0.0485], ["F", "2a", 0.3143, 0, 0.0242], ["F", "2a", 0.6436, 0, -0.1317], ["F", "2a", 0.7495, 0, 0.3717], ["F", "4b", 0.0429, 0.3015, 0.0852], ["F", "4b", 0.288, 0.1207, 0.599]], "relaxed_in": "r²SCAN", "starting_structure": "a calculated one from the Alexandria database"}, "ground_state": {"method": "r²SCAN", "program": "our DFT code", "energy_above_hull_meV_per_atom": 4, "magnetic_order": "none"}, "repeats": [{"of": "a calculation of field gradients", "report": ["Electric field gradients at Cs, by VASP in r²SCAN, for the crystal at rest. Vzz is the tensor's principal value of largest size, in 10²¹ V/m², and η its asymmetry. C_Q is the size of eQVzz/h, for ¹³³Cs, which has spin 7/2 and Q = −3.43 mb. Every atom is held where it was in our DFT code's calculation of the field gradients.", "Cs1: Vzz = +3.35 towards a neighbouring F and η = 0.94, so ¹³³Cs has C_Q = 0.277 MHz and its highest NQR line at 0.054 MHz.", "Cs2: Vzz = −14.8 at 23° to its shortest bond (to F) and η = 0.43, so ¹³³Cs has C_Q = 1.23 MHz and its highest NQR line at 0.259 MHz.", "Of these sites Cs2 counts, since its gradient is the largest.", "Vzz at other sites: Hf +8.21, F1 +2.92, F2 +2.98, F3 −5.36 (with η = 0.97, so of unsure sign), F4 −5.87, F5 −5.59 (with η = 0.84, so of unsure sign).", "Spin–orbit coupling is left out, which can move the gradients at and beside Hf.", "In our tests in r²SCAN, gradients of over 10²¹ V/m² differed between the two codes by 2.5% in the median, and by 14% or more at one site in ten.", "The number of sites follows from the structure, which the repeat holds, so it isn't checked."]}], "notes_on_the_results": {"notes": ["Where the asymmetry is near 1, Vzz's sign and axis say little.", "The remaining notes are on the crystal's structure and ground state.", "The crystal's relaxation moved far from the starting structure."]}, "run_times": {"this_property": ["Our DFT code, r²SCAN single point with electric field gradients (11 atoms, 180 k-points): 30 s on 4 vCPUs (Intel Xeon)."]}}